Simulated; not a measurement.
{"formula": "CrBAsO", "space_group": "Pmc2_1", "property": "orbital make-up of the electronic states", "method": {"name": "r²SCAN, with Löwdin's projections of the states", "program": "our DFT code", "known_error": "In our tests on 61 crystals, our DFT code and VASP agreed within 0.05 eV on a centre and 1 point on a share nine times in ten, but another choice of orbitals often changes a share by 10 to 60% of itself, and typically moves a centre by 0.1 eV, or by 0.3 for an early metal's d and 0.7 for a metal's p."}, "notes": ["Our DFT code projects the states on free atoms' orbitals, made orthogonal by Löwdin's method, and our own script averages over energy, so counts and shares are approximate.", "A shell's centre is the mean energy of the middle 80% of its filled states, over all its element's atoms, and its marks are the means around their 10% and 90% points. Its count includes its share of the bonds, so a formally empty shell has one too.", "Energies are from the Fermi level, and states are counted down to −12 eV, or −17 for As 4s. A shell may have gaps between its marks, so its centre is a mean and needn't be a level. Weight in a distant band can pull a mark far out, and the centre too.", "Densities of states are of both spins, and are converged to about 5%, except beside narrow peaks and in dips. Those at the Fermi level are averaged over about 0.1 eV, so beside a steep edge they take in its tail.", "The rest of the states lies in shells that aren't named, such as most elements' outer s, or in no orbital, as between the atoms. Most metals' empty p shells aren't projected on, so their neighbours' counts and shares take in part of that weight.", "The remaining notes are on the crystal's structure and ground state.", "r²SCAN can give a metal moments that are too large, or that the real one lacks, and can choose the wrong order."], "caution": "Some of these results are doubtful; see the notes after them.", "structure": {"cell": {"a": 2.586, "b": 6.524, "c": 5.717}, "sites": [["Cr", "2a", 0, 0.068, 0], ["B", "2b", 0.5, 0.3359, 0.4033], ["As", "2b", 0.5, 0.3598, 0.7726], ["O", "2a", 0, 0.2268, 0.3341]], "relaxed_in": "r²SCAN", "starting_structure": "a calculated one from the Open Quantum Materials Database"}, "values": {"filled_shells": {"Cr 3d": {"electrons_per_atom": 4.9, "centre_eV": -1.66, "lower_mark_eV": -4.2, "upper_mark_eV": -0.5}, "B 2p": {"electrons_per_atom": 1.5, "centre_eV": -6.35, "lower_mark_eV": -10.3, "upper_mark_eV": -1.8}, "As 4s": {"electrons_per_atom": 1.5, "centre_eV": -11.71, "lower_mark_eV": -14.4, "upper_mark_eV": -5.0}, "As 4p": {"electrons_per_atom": 3.3, "centre_eV": -4.12, "lower_mark_eV": -7.8, "upper_mark_eV": -1.2}, "O 2p": {"electrons_per_atom": 4.6, "centre_eV": -7.74, "lower_mark_eV": -10.1, "upper_mark_eV": -4.2}}, "states_at_the_fermi_level_per_eV_per_atom": 0.13, "mean_states_per_eV_per_atom_in_ranges_from_the_fermi_level": {"−1.5 to 0 eV": 0.52, "−0.3 to 0 eV": 0.24, "0 to 0.3 eV": 0.082, "0 to 1.5 eV": 0.11}, "shares_at_the_fermi_level_percent": {"Cr 3d": 47, "As 4p": 31, "B 2p": 6, "As 4s": 6, "O 2p": 1, "the rest": 8}, "states_at_the_fermi_level_per_eV_per_atom_of_its_element": {"Cr 3d": 0.25, "B 2p": 0.033, "As 4s": 0.032, "As 4p": 0.16, "O 2p": 0.008}}, "ground_state": {"method": "r²SCAN", "program": "our DFT code", "energy_above_hull_meV_per_atom": 591, "magnetic_order": "antiferromagnetic"}, "notes_on_the_results": {"notes": ["What a shell has below the lowest energy that is counted, as in the 2s bands of N, O and F, is left out, so its count can be short. That limit may run through a band here, so the marks and centres of B 2p and O 2p may depend on it.", "Within 1.5 eV of the Fermi level the density of states, per eV and atom and averaged over about 0.1 eV, is highest (0.86) at −1.35 eV. It stays above half of that from −2.23 to −1.12 eV, which reaches beyond those 1.5 eV. Within 1.5 eV of the Fermi level it is lowest (0.057) at +0.75 eV.", "The remaining notes are on the crystal's structure and ground state.", "Another structure of this formula, one from OQMD in space group Pmc2_1 too but with its atoms arranged differently, lies 97 meV per atom below the crystal.", "The ground state's bands, in r²SCAN, touch or overlap only slightly, and that functional can close a real gap."]}, "run_times": {"this_property": ["Our DFT code, r²SCAN single point with density of states (16 atoms, 384 k-points, 2,352-point k-mesh for the density of states, spin-polarised): 70 s on 16 vCPUs (AMD EPYC)."]}}